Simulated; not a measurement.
{"subject": "a clean grain boundary", "material": "Rh (fcc)", "boundary": "Σ11 (995)/(-3 -3 13)[1-10] asymmetric tilt boundary", "method": "Plane-wave PAW DFT in our DFT code, at 0 K, without vibrations or spin–orbit coupling. The cell is a periodic bicrystal of 106 atoms, with two equivalent boundaries about 15 Å apart. r²SCAN relaxed its atoms (to 0.01 eV/Å, from a shaken start in place of the program's test for saddles) and its third vector, with the other two held at r²SCAN's bulk lattice. The boundary's energy is the bicrystal's excess over the perfect crystal, on the same k-points in the plane. The work of separation is the energy to part one boundary into two faces in the same repeat, so it has no plastic work and no larger reconstruction. The faces are as the cut leaves them, and may keep part of the boundary. r²SCAN relaxed the faces on a coarser mesh, and their energy is on the bicrystal's. The values in PBEsol and RPBE are single points on r²SCAN's structures, scaled evenly to each method's own bulk volume. The bicrystal's mesh has 64 k-points, a Gaussian smearing of 0.15 eV is extrapolated to none, and the smooth cutoff's middle is 450 eV in r²SCAN, 450 eV in PBEsol and 450 eV in RPBE. The search for lower electronic states was on for these energies.", "search": "Potentials only proposed the structures. 4,409 trials, many with annealing, varied the grains' slide and the boundary's number of atoms, in repeats of up to 2 coincidence cells. Most ran on the learned potential NEP89, and the learned potential PET-MAD ranked the best. The first two searches, which were independent, did not end on the same energy. r²SCAN relaxed 5 candidates, and this is the lowest that ended soundly, or the simplest within 0.003 J/m² plus 0.7% of it. The cut is the weakest that the potential found among 70 flat and wavy ones, with the two weakest compared in r²SCAN.", "lab_check": "This sort missed its lab check, of clean boundaries in metals. The median of three of our higher-energy boundaries stood for a polycrystal. The energies were measured hot, and ours are at 0 K. Works of separation are unchecked.", "our_tests": "These are of samples from all our crystals. Of 62 boundaries searched again, about three times as long and from other seeds, 4 fell by 3 to 5% in energy and no other by over 1%. In 30, grains 1.7 times as thick changed the energy by 1.3% on average (at most 6.5%), and the excess volume by 0.03 Å (10% of its mean). Relaxing 13 again, with no symmetry and the program's own tolerances and test for saddles, left 12 within 0.5%, while one grain of the other transformed. On six, VASP's r²SCAN was within 3% of our DFT code's in the work of separation, and in the energy within 4%, or 0.003 J/m² for a twin of 0.02.", "doubts": ["Some of these results are doubtful; see the notes after them."], "geometry": {"disorientation_deg": 50.5, "lower_grain's_directions": {"x": "[1-10]", "y": "[5 5 -18]"}, "r²SCAN_lattice_constants_A": [3.801, 3.801, 3.801], "in_series": ["the misorientation of the (113) twin, on other planes through [1-10], at 43.3° (the plane's inclination to (113))"]}, "boundary_energy_J_m2": {"r²SCAN": 1.104, "PBEsol": 1.219, "RPBE": 0.995}, "work_of_separation_J_m2": {"r²SCAN": 4.16, "PBEsol": 4.49, "RPBE": 3.28}, "agreement": "The methods agree on the sign of the boundary's energy, and span 20% of r²SCAN's value. The methods agree on the sign of the work of separation, and span 29% of r²SCAN's value.", "r²SCAN_plain_faces": {"about": "r²SCAN relaxed the perfect crystal's slab, 14 Å thick or more and in its smallest repeat, at the flat cut on this plane that the potential found weakest. Where the grains' planes differ, it's the mean of their two slabs. The work to those faces is the work of that cleaving less the boundary's energy.", "work_of_cleaving_the_perfect_crystal_J_m2": 5.21, "work_of_separation_to_those_faces_J_m2": 4.11}, "r²SCAN_form": {"about": "A bond joins atoms within 3.24 Å. An atom is disturbed if its nearest shells, of twelve or more atoms, lie, as a root mean square, over a tenth of the shortest bond from their places in either grain. A hole's radius is the distance from its middle to the nearest nucleus. Counts are for one boundary.", "excess_volume_A3_per_A2": 0.21, "repeat_in_coincidence_cells": 1, "repeat's_area_A2": 49.4, "the_boundary's_plane_is": "no mirror or glide plane", "disturbed_atoms_per_nm2": 34.4, "net_bonds_missing_per_nm2": 14.2, "bonds_cut_in_separation_per_nm2": 50.6, "shortest_distances_A": {"bicrystal": {"Rh–Rh": 2.37}, "bulk": {"Rh–Rh": 2.69}}, "roomiest_hole's_radius_A": {"bicrystal": 2.08, "bulk": 1.9}}, "r²SCAN_sites": {"about": "The 12 most disturbed of the boundary's unlike sites, and then the bulk's.", "columns": ["element", "height_over_the_boundary_A", "in_each_repeat", "bonds", "shortest_bond_A", "mean_bond_A", "voronoi_volume_A3", "bader_charge_e"], "rows": [["Rh", 0.53, 1, 11, 2.54, 2.67, 14.0, -0.02], ["Rh", 2.22, 1, 11, 2.67, 2.73, 15.2, 0.01], ["Rh", -1.32, 1, 11, 2.67, 2.71, 14.9, 0.0], ["Rh", -2.94, 1, 10, 2.37, 2.62, 13.8, -0.02], ["Rh", -0.57, 1, 10, 2.37, 2.7, 15.1, 0.03], ["Rh", -1.66, 1, 11, 2.55, 2.67, 14.1, 0.0], ["Rh", 1.55, 1, 11, 2.5, 2.7, 14.5, 0.01], ["Rh", -2.2, 1, 13, 2.66, 2.76, 14.2, -0.03], ["Rh", 2.24, 1, 11, 2.54, 2.62, 13.1, -0.02], ["Rh", 0.07, 1, 11, 2.63, 2.67, 14.1, 0.0], ["Rh", 0.83, 1, 11, 2.55, 2.67, 14.0, 0.01], ["Rh", -0.47, 1, 11, 2.5, 2.69, 14.2, -0.01], ["Rh", "bulk", null, 12, 2.69, 2.69, 13.7, 0.0]]}, "r²SCAN_other_forms": [{"repeat_in_coincidence_cells": 1, "boundary_energy_J_m2": 1.13, "excess_volume_A3_per_A2": 0.22}, {"repeat_in_coincidence_cells": 1, "boundary_energy_J_m2": 1.139, "excess_volume_A3_per_A2": 0.25}], "r²SCAN_structure": {"about": "The relaxed bicrystal, in Cartesian Å. One boundary lies at z = 14.94, and the other at about -2.", "cell": [[2.687, 0.0, 0.0], [-1.344, 18.375, 0.0], [1.344, -0.537, 29.88]], "atoms": ["Rh 2.02 0.47 0.01", "Rh 0.67 10.72 0.24", "Rh 0.67 2.76 0.56", "Rh -0.67 13.00 0.75", "Rh 0.67 15.31 1.25", "Rh 2.02 4.96 1.30", "Rh 0.67 7.21 1.66", "Rh -0.67 17.55 1.88", "Rh 2.02 9.47 2.18", "Rh 2.02 1.44 2.50", "Rh 0.67 11.74 2.72", "Rh 0.67 3.67 3.14", "Rh -0.67 14.01 3.22", "Rh 2.02 5.95 3.67", "Rh 0.67 16.26 3.80", "Rh 0.67 8.20 4.16", "Rh 0.67 0.15 4.41", "Rh 2.02 10.47 4.67", "Rh 2.02 2.40 5.04", "Rh 0.67 12.74 5.19", "Rh 0.67 4.66 5.62", "Rh -0.67 15.00 5.75", "Rh 2.02 6.93 6.15", "Rh 0.67 17.26 6.34", "Rh 0.67 9.19 6.65", "Rh 0.67 1.12 6.95", "Rh 2.02 11.45 7.14", "Rh 2.02 3.37 7.55", "Rh 0.67 13.71 7.68", "Rh 0.67 5.64 8.10", "Rh -0.67 15.98 8.25", "Rh 2.02 7.91 8.63", "Rh 2.02 -0.15 8.89", "Rh 0.67 10.17 9.13", "Rh 0.67 2.11 9.50", "Rh 2.02 12.42 9.62", "Rh 2.02 4.36 10.07", "Rh 0.67 14.70 10.16", "Rh 0.67 6.63 10.57", "Rh -0.67 16.93 10.80", "Rh 2.02 8.91 11.11", "Rh 2.02 0.82 11.42", "Rh 0.67 11.16 11.63", "Rh 2.02 13.41 12.00", "Rh 0.67 3.07 12.04", "Rh 2.02 5.38 12.54", "Rh 0.67 15.61 12.74", "Rh 0.67 7.66 13.06", "Rh -0.67 17.90 13.28", "Rh 2.02 10.00 13.62", "Rh 2.02 1.78 14.09", "Rh 2.02 13.32 14.37", "Rh 0.67 4.13 14.47", "Rh 2.02 15.92 15.01", "Rh 2.02 6.31 15.08", "Rh 0.67 8.54 15.47", "Rh 0.67 11.43 15.52", "Rh 3.36 0.10 15.77", "Rh 0.67 14.14 16.44", "Rh 0.67 2.65 16.49", "Rh 0.67 5.32 17.16", "Rh 2.02 9.85 17.18", "Rh 0.67 16.67 17.19", "Rh 2.02 12.32 17.83", "Rh 2.02 0.85 17.93", "Rh 0.67 7.83 18.15", "Rh 2.02 3.44 18.63", "Rh 2.02 14.85 18.64", "Rh 0.67 10.52 19.31", "Rh 2.02 17.40 19.40", "Rh 2.02 5.98 19.44", "Rh 0.67 13.03 20.07", "Rh 3.36 1.59 20.12", "Rh 2.02 8.57 20.46", "Rh 0.67 15.56 20.84", "Rh 0.67 4.12 20.88", "Rh 2.02 11.19 21.50", "Rh 2.02 -0.27 21.59", "Rh 0.67 6.64 21.67", "Rh 2.02 13.72 22.30", "Rh 2.02 2.28 22.33", "Rh 0.67 9.27 22.71", "Rh 2.02 16.25 23.05", "Rh 2.02 4.81 23.11", "Rh 0.67 11.86 23.74", "Rh 3.36 0.43 23.77", "Rh 2.02 7.32 23.86", "Rh 3.36 2.99 24.53", "Rh 0.67 14.39 24.55", "Rh 2.02 10.01 25.02", "Rh 0.67 16.99 25.24", "Rh 3.36 5.52 25.35", "Rh 2.02 1.17 25.98", "Rh 0.67 7.99 26.00", "Rh 2.02 12.52 26.01", "Rh 2.02 15.19 26.69", "Rh 2.02 3.70 26.73", "Rh 2.02 17.73 27.41", "Rh 2.02 6.40 27.66", "Rh 2.02 9.30 27.71", "Rh 0.67 11.52 28.09", "Rh 3.36 1.92 28.17", "Rh 2.02 13.71 28.70", "Rh 3.36 4.52 28.81", "Rh 0.67 16.06 29.09", "Rh 3.36 7.84 29.55"]}, "notes_on_the_results": {"doubts": ["Few or none of the search's random starts led straight to this form, so a lower one may well exist.", "With all its atoms free, the cleaved cell's thin grains or its second boundary changed, and r²SCAN's work of separation was 4.13 J/m². So the half of it around that boundary was held, which can leave the work a few per cent high.", "On the final mesh the cleaved cell has a force of 0.3 eV/Å left, counting its held atoms.", "The grains are distorted even in their middles (an atom's neighbours lie up to 0.16 Å from their places), so the two boundaries interact. ", "Its other forms may differ from it only in their grains' thickness.", "In r²SCAN the cleaved cell is spin-polarised."]}, "run_times": ["search for the boundary's low forms, on the learned potential NEP89 (in LAMMPS) and the learned potential PET-MAD, 4 runs: 1,124 to 1,680 s each on 16 vCPUs (AMD EPYC).", "r²SCAN relaxation of the bulk, in our DFT code (1 atoms): 15 s on 16 vCPUs (AMD EPYC).", "r²SCAN relaxation of one form of the boundary, with single points of it and of the perfect crystal, in our DFT code, 5 runs (106 to 107 atoms): 607 to 1,127 s each on 16 vCPUs (AMD EPYC, Intel Xeon).", "r²SCAN single points of the bicrystal and the perfect crystal, in our DFT code, 3 runs (106 to 107 atoms): 4,313 to 6,786 s each on 32 vCPUs (AMD EPYC, Intel Xeon).", "search for the weakest cut, on the learned potential PET-MAD, 2 runs (106 atoms): 119 to 185 s each on 16 vCPUs (AMD EPYC, Intel Xeon).", "r²SCAN relaxation and single point of the cleaved cell, in our DFT code, 4 runs (106 atoms): 5,893 to 7,453 s each on 32 vCPUs (AMD EPYC, Intel Xeon).", "PBEsol relaxation of the bulk, in our DFT code (1 atoms): 12 s on 16 vCPUs (AMD EPYC).", "PBEsol single points of the bicrystal and the perfect crystal, in our DFT code, in which at least one calculation stopped for want of memory: 732 s on 16 vCPUs (Intel Xeon 6975P-C).", "PBEsol single points of the bicrystal and the perfect crystal, in our DFT code (106 atoms): 83 s on one H100.", "PBEsol single point of the cleaved cell, in our DFT code (106 atoms): 2,281 s on 32 vCPUs (Intel Xeon).", "RPBE relaxation of the bulk, in our DFT code (1 atoms): 13 s on 16 vCPUs (AMD EPYC).", "RPBE single points of the bicrystal and the perfect crystal, in our DFT code, in which at least one calculation stopped for want of memory: 599 s on 16 vCPUs (Intel Xeon).", "RPBE single points of the bicrystal and the perfect crystal, in our DFT code (106 atoms): 88 s on one H100.", "RPBE single point of the cleaved cell, in our DFT code (106 atoms): 1,003 s on 32 vCPUs (AMD EPYC).", "search for the perfect crystal's weakest flat cut, on the learned potential PET-MAD (51 atoms): 37 s on 8 vCPUs (AMD EPYC).", "r²SCAN relaxation and single point of the cleaved cell, in our DFT code, 2 runs (51 atoms): 1,424 to 4,125 s each on 16 vCPUs (Intel Xeon, Intel Xeon 6975P-C)."]}